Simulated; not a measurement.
{"formula": "BaAuS6", "space_group": "P-1", "property": "magnetic ground state among collinear orders", "method": {"name": "r²SCAN+rVV10", "program": "dft", "known_error": "On insulators without a U in our tests, it told rightly whether a magnet has a net moment or is an antiferromagnet in 124 of 135, missed measured ordered moments by 0.4 μB on average, and gave an order to 9 of 22 that really have none. Its competing phases and elements may have used any of our builds. Put on one zero, their energies agreed within 0.13 meV per atom in nine of ten, but about one magnetic run in fifty ended in another state."}, "notes": ["The moments are spins alone, and a site's is that within a sphere whose radius is about 0.4 of its atom's shortest bond.", "A label such as S2 counts that element's sites, in the structure's order.", "The values leave out spin–orbit coupling."], "caution": "Some of these results are doubtful; see the notes after them.", "structure": {"cell": {"a": 5.642, "b": 6.022, "c": 6.286, "alpha": 108.86, "beta": 104.1, "gamma": 92.04}, "sites": [["Ba", "1a", 0, 0, 0], ["Au", "1e", 0.5, 0.5, 0], ["S", "2i", 0.1504, 0.561, 0.1517], ["S", "2i", 0.2813, 0.1584, 0.6624], ["S", "2i", 0.4134, 0.8661, 0.7003]], "relaxed_in": "r²SCAN+rVV10", "starting_structure": "a calculated one from the Alexandria database"}, "values": {"magnetic_order": "antiferromagnetic", "kind_of_order_is_decided_in_this_method": true, "net_moment_μB_per_formula_unit": 0.0, "site_moments_μB": {"S2": [0.09, -0.09], "S3": [0.1, -0.1]}, "list_of_orders": [{"order": "the ground state's order", "energy_meV_per_magnetic_atom": -7.2}, {"order": "parallel spins", "energy_meV_per_magnetic_atom": -2.0}, {"order": "no moments", "energy_meV_per_magnetic_atom": 0}]}, "ground_state": {"method": "r²SCAN+rVV10", "program": "dft", "energy_above_hull_meV_per_atom": 97}, "notes_on_the_results": {"notes": ["By their coarse meshes of k-points, the list's energies can be several meV off.", "Spins are parallel out to 3.15 Å, and opposed in all of the S2–S2 pairs at 3.43 Å and in none of the S3–S3 pairs at 3.45 Å. Only some starts reach its moments, and DFT often gives such a metal moments that the real one lacks, so this one's may not be real.", "This is the lowest state found from eight collinear starts. The list's distances and energies, per magnetic atom, are from rougher runs with fewer k-points, on the structure relaxed from parallel spins. With the two compared states relaxed and with the full k-points, this state lies 8.6 meV per magnetic atom below the state without moments. The atoms that count as magnetic here are 2/3 of the S.", "In r²SCAN+rVV10, a gap as narrow as this crystal's is often half the real one, or less."]}}